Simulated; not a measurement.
{"formula": "PdH", "space_group": "Fm-3m", "property": "relaxed structure and ground state", "method": {"name": "r²SCAN", "program": "VASP 6.6.1", "in_general": "The crystal is relaxed with density functional theory in VASP, a plane-wave PAW code, using r²SCAN, a meta-GGA functional, with spin. DFT starts from a learned potential's guess (PET-MAD or PET-OMat) where that lies near the starting structure, and from the starting structure too where the guess goes far. A few collinear magnetic orders are tried wherever a moment survives, and the relaxation keeps the starting symmetry unless such an order lowers it. All this is at 0 K, for perfectly ordered crystals, without zero-point energy, spin–orbit coupling, a Hubbard U or long-range dispersion forces. VASP gives the energies, forces and stresses, and our own optimiser moves the atoms and the cell, with the stress corrected for the finite cutoff."}, "structure": {"cell": {"a": 4.102}, "sites": [["Pd", "4a", 0, 0, 0], ["H", "4b", 0.5, 0.5, 0.5]], "relaxed_in": "r²SCAN", "starting_structure": "a measured one from the Crystallography Open Database", "before_relaxation": {"space_group": "Fm-3m", "cell": {"a": 4.085}, "sites": [["Pd", "4a", 0, 0, 0], ["H", "4b", 0.5, 0.5, 0.5]]}}, "values": {"volume_Å3_per_atom": 8.63, "density_g_per_cm3": 10.34, "formation_energy_eV_per_atom": -0.06, "cohesive_energy_eV_per_atom": 3.27, "band_gap_eV": 0.0, "magnetic_order": "none"}, "measured": ["Measured at an unlisted temperature: a = 4.085 Å (Schirber and Morosin, Physical Review B 12, 117, 1975; COD 1539199). The relaxed volume is 1.2% larger."], "notes_on_the_results": {"notes": ["Relaxed PdH: space group Fm-3m, 2 atoms in the primitive cell, 8.63 Å³ per atom, 10.34 g/cm³", "Neighbours: Pd has 6 H at 2.05 Å and 12 Pd at 2.90 Å [PdH₆ octahedron]. H has 6 Pd at 2.05 Å.", "Formation energy: −0.060 eV per atom, from fcc Pd (space group Fm-3m, ferromagnetic in r²SCAN, unlike the real metal; the moments lower it by about 10 meV per atom) and H₂ molecules.", "Magnetism: no moments. No lower state came from starting with parallel spins. The first, coarse run had moments, which died in the relaxation.", "Band gap (r²SCAN): none, so it is a metal. The density of states at the Fermi level, averaged over about 0.1 eV, is 0.23 per eV per atom."]}, "run_times": {"this_calculation": ["VASP, r²SCAN single point, 3 runs (2 atoms, light settings): from 12 s (13×13×13 k-mesh) to 23 s (13×13×13 k-mesh, spin-polarised) on 4 vCPUs (AMD EPYC), summing to 55 s.", "The learned potential PET-OMat, finite-difference Hessian to precondition DFT's relaxation, 3 runs (2 atoms): 7 to 8 s each on 4 vCPUs (Intel Xeon), summing to 23 s.", "VASP, r²SCAN relaxation, 3 runs (2 atoms): from 24 s (18×18×18 k-mesh, 1 step) to 78 s (14×14×14 k-mesh, spin-polarised, 2 steps) on 4 vCPUs (AMD EPYC), summing to 2.6 min.", "VASP, r²SCAN single point with band energies (2 atoms, 14×14×14 k-mesh, bands at 199 k-points): 33 s on 4 vCPUs (AMD EPYC).", "Together these used 18 vCPU-minutes."]}}